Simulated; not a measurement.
{"formula": "AgCoO2", "space_group": "P6_3/mmc", "property": "point defect", "of": {"defect": "interstitial Co"}, "method": {"name": "HSE06 supercell at one k-point, with the atoms held where r²SCAN left them after a search in PBEsol, and corrected for its size", "program": "VASP 6.6.1, with our DFT code for the band gap and the permittivities, and pydefect 0.10.1 for the correction"}, "notes": ["Charges from +3 to −1 were calculated, in a supercell of 144 atoms whose images lie 8.6 Å apart. There, at one mean-value k-point, away from Γ, VASP relaxed 30 defect structures with PBEsol, and then, with r²SCAN, the best at each charge that the defect held. A relaxation stops, often at its first step in the second functional, once it is predicted to gain under 4 meV more in the first or 8 meV in the second, and that gain is counted. One that runs out of steps may have up to 50 meV left. The size correction (after Kumagai and Oba) uses a static permittivity of 11.2 to 13.1 by axis.", "Where Co has a partly filled d or f shell, its levels are less sure, since its structures and spins come from semilocal functionals, and a hybrid too can misplace such a shell.", "Only its likeliest places were calculated, so a lower one may have been missed. Only the nearest neighbours are listed, so longer bonds may be left out. The host's Co may turn high-spin beside a defect, which wasn't sought, so lower states may have been missed.", "HSE06 may make the gap of a non-magnetic compound of Co far too wide, as it does pyrite's by over 1 eV, so levels may lie nearer one edge or both than is given.", "The remaining notes are on the crystal's structure and ground state.", "r²SCAN puts Cu's and Ag's filled d levels too high, so such a compound's gap is typically 0.8 to 1.5 eV too narrow, and can close."], "caution": "Some of these results are doubtful; see the notes after them.", "values": {"host_band_gap_eV": 2.76, "stable_charges": null, "transition_levels": [{"charges": "+1/0", "above_valence_band_eV": 0.78, "below_conduction_band_eV": 1.98}, {"charges": "0/-1", "above_valence_band_eV": null, "below_conduction_band_eV": null}]}, "structure": {"cell": {"a": 2.859, "c": 24.565}, "sites": [["Ag", "2a", 0, 0, 0], ["Ag", "2c", "1/3", "2/3", 0.25], ["Co", "4f", "1/3", "2/3", 0.625], ["O", "4e", 0, 0, 0.0861], ["O", "4f", "1/3", "2/3", 0.1639]], "relaxed_in": "r²SCAN", "starting_structure": "a calculated one from the Materials Project"}, "ground_state": {"method": "r²SCAN", "program": "our DFT code", "energy_above_hull_meV_per_atom": 0, "magnetic_order": "none"}, "notes_on_the_results": {"notes": ["VASP then ran HSE06 on three of the defect's structures and on the perfect cell, with the atoms held. Those are the states that were stable in r²SCAN or might become so, with any other spin that lay lowest in PBEsol but that neither of the two could hold, and the hybrid hasn't tested any other charge. The valence-band top is the perfect cell's highest level, moved by r²SCAN's step from its k-point to the true top, and the gap of 2.8 eV is HSE06's by our DFT code.", "A carrier is widely spread in the hybrid. In so small a cell its exchange with itself and the size correction then make its level too deep, so that isn't settled.", "As the Fermi level rises through the gap, the defect's charge seems to go from +1 to 0, then −1. (+1/0) lies 0.78 eV above the valence-band top and 1.98 eV below the conduction-band bottom. (0/−1) isn't settled, and came out 2.55 eV above the valence-band top and 0.20 eV below the conduction-band bottom.", "Counting from the valence-band top, the study from r²SCAN's energies, in the same gap, has (+1/0) at 1.30 eV.", "At a charge of +1, with four unpaired electrons and 63% of the atoms' spin on one Co, it has 3 O at 1.85 Å, and one Co atom has moved 1.2 Å away from it. At a charge of 0, with five unpaired electrons and 91% of the atoms' spin on two Co, it has 3 O at 1.85 Å, and one Co atom has moved 1.2 Å away from it. At a charge of −1, with four unpaired electrons and 80% of the atoms' spin on two Co, it has 3 O at 1.83 to 1.87 Å, and one Co atom has moved 1.0 Å away from it.", "At a charge of +1, HSE06 leaves a force of 1.0 eV/Å, net of any in the perfect cell, on an atom, so that state might gain up to some tenths of an eV by relaxing. At a charge of −1 a carrier has a wide orbital, which in so small a cell gains up to 0.08 eV too much by exchange with itself, so it may be bound that much less."], "on_the_method": {"known_error": "This sort of defect wasn't checked systematically, but donors' levels deeper than 0.1 eV were 0.3 eV from measured ones on average, and anion vacancies' 0.5 eV."}}, "run_times": {"this_property": ["Our DFT code, r²SCAN single point (16 atoms, 64 k-points): 5 s on 4 vCPUs (AMD EPYC).", "Our DFT code, HSE06 single point with band energies (16 atoms, 200 k-points, bands at 4 k-points): 2.2 min on 16 vCPUs (Intel Xeon).", "Our DFT code, r²SCAN single point with band energies (16 atoms, 200 k-points, bands at 4 k-points): 9 s on 4 vCPUs (AMD EPYC).", "Our DFT code, r²SCAN DFPT Γ-point phonons, permittivity and Born charges with their ground state (16 atoms, 242 k-points, further k-points of its own for the field's response): 3.3 min on 16 vCPUs (Intel Xeon).", "pydefect, finite-size charge corrections, 33 runs: 2 to 4 s each on 4 vCPUs, summing to 85 s.", "Its runs, timed or not, include those on the perfect crystal, and the semilocal search for the defect's structures."]}}